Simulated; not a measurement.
{"formula": "C6H9NO4", "space_group": "P2_12_12_1", "property": "effective masses", "method": {"name": "r²SCAN+rVV10 without spin–orbit coupling or phonons, as the bare bands' conductivity masses, averaged over each edge's carriers at 300 K", "program": "The DFT code and BoltzTraP2 26.3.1"}, "notes": ["A carrier's mass is the harmonic mean over directions.", "The distance to the next band is the least at one k-point, among the states within 0.1 eV of the edge.", "Coordinates of k are in the reciprocal axes of the conventional cell.", "The remaining notes are on the crystal's structure and ground state.", "In a crystal of molecules, the gap in r²SCAN+rVV10 was typically 35 to 45% narrower than by G₀W₀ in our tests."], "structure": {"cell": {"a": 5.898, "b": 10.435, "c": 10.351}, "sites": [["C", "4a", 0.0095, 0.0499, 0.1885], ["C", "4a", 0.0285, 0.4271, 0.3905], ["C", "4a", 0.0958, 0.4692, 0.5282], ["C", "4a", 0.1677, 0.4792, 0.9969], ["C", "4a", 0.1826, 0.3524, 0.9267], ["C", "4a", 0.2452, 0.3583, 0.3487], ["H", "4a", 0.0181, 0.3311, 0.883], ["H", "4a", 0.0553, 0.471, 0.0799], ["H", "4a", 0.1467, 0.0236, 0.855], ["H", "4a", 0.1073, 0.384, 0.5898], ["H", "4a", 0.1311, 0.7195, 0.265], ["H", "4a", 0.2222, 0.2751, 0.9944], ["H", "4a", 0.2014, 0.1137, 0.6079], ["H", "4a", 0.2232, 0.6405, 0.7446], ["H", "4a", 0.2369, 0.2594, 0.3828], ["O", "4a", 0.0453, 0.0636, 0.9186], ["O", "4a", 0.0739, 0.5744, 0.9123], ["O", "4a", 0.1529, 0.8419, 0.1203], ["O", "4a", 0.1718, 0.0611, 0.2636], ["N", "4a", 0.1448, 0.6428, 0.3258]], "relaxed_in": "r²SCAN+rVV10", "starting_structure": "a measured one from the Crystallography Open Database"}, "values": {"electron_mass_mₑ": 4.0, "electron_masses_by_direction_mₑ": {"along a": 2.0, "along c": 6.1, "along b": 13}, "electron_density_of_states_mass_mₑ": 5.6, "effective_density_of_conduction_states_at_300_K_per_cm3": 3.3e+20, "conduction_bottom_at": "zone-boundary point k = (0.5, 0, 0)", "distance_to_the_next_conduction_band_eV": 0.0, "hole_mass_mₑ": 4.9, "hole_masses_by_direction_mₑ": {"along c": 2.6, "along a": 7.4, "along b": 10}, "hole_density_of_states_mass_mₑ": 6.0, "effective_density_of_valence_states_at_300_K_per_cm3": 3.7e+20, "valence_top_at": "Γ", "distance_to_the_next_valence_band_eV": 0.0}, "ground_state": {"method": "r²SCAN+rVV10", "program": "dft", "energy_above_hull_meV_per_atom": 221, "magnetic_order": "none"}, "notes_on_the_results": {"notes": ["Two bands meet at the conduction bottom, to within 5 meV.", "The remaining notes are on the crystal's structure and ground state.", "Its volume ends 6% smaller than in the measured structure from which it began. The calculation leaves out thermal and zero-point expansion."], "on_the_method": {"known_error": "We have no test on crystals of molecules or on bands as narrow as its electrons' and holes', whose masses depend strongly on the functional, and whose real carriers often hop as small polarons."}}, "run_times": {"this_property": ["r²SCAN+rVV10 single point with band energies, 5 runs (80 atoms, 16 k-points): from 26 s (bands at 24 k-points) to 3.5 min (bands at 320 k-points) on 16 vCPUs, summing to 10 min.", "BoltzTraP2, band interpolation and Boltzmann transport (80 atoms, 12 bands, 290 irreducible k-points): 3 s on 4 vCPUs (AMD EPYC).", "Together these used 2.7 vCPU-hours."]}}